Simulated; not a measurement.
{"formula": "CoRuO4", "space_group": "P2_1/c", "property": "a calculation that gave no result", "of": {"calculation": "magnetocrystalline anisotropy", "settings": {"functional": "r2SCAN", "self-consistent": false}}, "method": {"name": "magnetocrystalline anisotropy, for the crystal as relaxed in r²SCAN+U (U = 2.3 eV on Co)", "program": "dft"}, "notes": ["The remaining notes are on the crystal's structure and ground state.", "r²SCAN+U can choose the wrong magnetic order, or give one to a crystal that really has none."], "caution": "The crystal's structure or ground state is in some doubt; see the notes after the results.", "structure": {"cell": {"a": 5.414, "b": 4.484, "c": 5.472, "beta": 112.1}, "sites": [["Co", "2a", 0, 0, 0], ["Ru", "2d", 0.5, 0, 0.5], ["O", "4e", 0.1641, 0.202, 0.3649], ["O", "4e", 0.3489, 0.71, 0.6665]], "relaxed_in": "r²SCAN+U (U = 2.3 eV on Co)", "starting_structure": "a calculated one from the Alexandria database"}, "ground_state": {"method": "r²SCAN+U", "program": "dft", "energy_above_hull_meV_per_atom": 38, "magnetic_order": "antiferromagnetic", "kind_of_order_is_decided_in_this_method": false}, "notes_on_the_results": {"notes": ["The anisotropy is not settled, since the spins' response to spin–orbit coupling comes out unstable. An unstable response may be the method's fault, or the calculated collinear order may be no minimum.", "The remaining notes are on the crystal's structure and ground state.", "Another structure of this formula, one from our own calculations in space group Cmmm, lies 8 meV per atom below the crystal.", "In its magnetic order, a distortion shifts atoms by up to 0.04 Å, which is averaged out in the structure that is given.", "The crystal has moments on Ru, which has no U, and in our tests on such compounds the gap in r²SCAN+U was typically a third of HSE06's.", "The ground state leaves out spin–orbit coupling, which is strong on Ru, and can change or remove the moments, and with them the order and any gap."]}, "run_times": {"this_calculation": ["r²SCAN single point with force-theorem magnetic anisotropy, stopped by an error, 3 runs (24 atoms, 64 k-points, spin-polarised): 1.9 to 3.6 min each on 16 vCPUs (AMD EPYC), summing to 7.7 min."]}}